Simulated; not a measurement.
{"step": "SiClF2* → SiF2* + Cl*", "face": "Mo₅Si₃(110)", "about": "Part of a network of reactions for the thermal atomic layer deposition of Mo5Si3 on itself. The slab was cut from the crystal at rev-vdW-DF2's lattice (a = 9.661, c = 4.905 Å), and is 6.8 Å thick, with its lowest 39% of atoms held and Si outermost. In rev-vdW-DF2 it had the lowest surface energy of 18 endings of 3 low-index faces that aren't polar, each in its smallest cell, at chemical potentials midway between those of the film's equilibria with its two neighbouring solids. In rev-vdW-DF2's tests of this slab with Cl, CO and an adatom, a finer k-mesh than the energies' moved an energy of adsorption by up to 0.01 eV (0.7%), a wider cell (where the site was the same) by 0.010 eV (0.5%), and more held layers by 0.11 eV (5.8%), where the percentages are of those energies' mean size.", "method": "Plane-wave PAW DFT in our DFT code. rev-vdW-DF2 made the structures and vibrations, from starts that learned potentials proposed, and r²SCAN+rVV10, optB88-vdW and RPBE are single points on those structures. optB88-vdW is close kin to rev-vdW-DF2, so their agreement shows little, and RPBE has no dispersion, so it binds large fragments too weakly. A star marks what is adsorbed. Each fragment is alone in its cell on a clean face, where a film that grows is crowded and rough. Energies are electronic, with no zero-point energy unless they say so. The slab is Mo30Si24, with its lowest 21 atoms held, in a cell of 1.01 nm² by 22.5 Å, with a dipole correction. Its k-mesh is 2×2 shifted for structures and 3×3 for energies, which are extrapolated from a Gaussian smearing of 0.2 eV. Each energy had a search for lower electronic states. rev-vdW-DF2's also tested for a magnet, and the other methods have spin only where it found one. Wavenumbers are with the slab held still, so by the reduced mass the stretch of a bond to one of its atoms is too low, by up to about half where that atom is much the lighter. Reactants and products are each at their lowest found, and apart, from runs that aren't among those timed here. Atoms count as bonded within 1.22 times the sum of their covalent radii plus 0.1 Å, and hollows of different stacking aren't told apart.", "search": "The learned potential PET-MAD began 18 scans and 40 guesses with the bonds half made, and refined the lowest, which it also tried at 24 other places. Another learned potential climbed from 32 copies of the lowest tops. DFT tried 2 of the lowest paths, and a lower one may exist. Moves between sites and conformers are taken to be faster than the step. One calculator jumped between all these structures, which is the likely cause of any warning on its trajectory's energy.", "known_errors": ["Against 15 barriers of small molecules on Ru, Rh, Ir and NiAl, derived from measurements (three are those of functionals that match molecular beams, one of them RPBE), the mean absolute error was 0.41 eV (46% of the mean size) in rev-vdW-DF2, 0.50 (55%) in r²SCAN+rVV10, 0.35 (39%) in optB88-vdW and 0.16 (18%) in RPBE. On average rev-vdW-DF2 put the 7 from the gas 0.56 eV (77%) too low, the 5 splittings on the surface 0.29 eV (31%) too low and the 3 recombinations 0.28 eV (22%) too high. In rev-vdW-DF2, 29 differences between them of over 0.2 eV (0.87 on average) were 58% off, and 86% had the right sign. So rev-vdW-DF2 missed our pass mark (0.2 eV and 25%, with differences under 50% off and 85% right in sign). RPBE met it. Trends between faces are barely tested. No measured case had a halogen, a precursor or a large ligand, or was on Mo or a silicide.", "A random 162 steps were searched again on PET-MAD alone, about three times as hard and from another seed. In rev-vdW-DF2 its top was over 0.1 eV lower (about 14% of a typical barrier) in 24, and that much higher in 11. Only 10 of the lower ones were converged saddles that lead to the products, and those were at most 0.5 eV lower.", "As a test of the program alone, VASP made r²SCAN+rVV10 single points on the same structures for 1099 steps of smaller fragments without spin. Its barriers differed from our DFT code's by a mean 0.004 eV (0.6% of their mean size), and by at most 0.03."], "outcome": "The top is a saddle that was converged on DFT's forces, with a negative curvature along its mode. DFT relaxations from its two sides gave the structures before and after it. Those could stop at 0.05 eV/Å, so either may be a shelf and no true minimum.", "top_above_the_reactants_eV": {"rev-vdW-DF2": 0.31, "r²SCAN+rVV10": 0.35, "optB88-vdW": 0.34, "RPBE": 0.19, "range": "0.16 eV, 54% of their mean size (0.04 eV without RPBE)"}, "reaction_energy_eV": {"rev-vdW-DF2": -0.63, "r²SCAN+rVV10": -0.63, "optB88-vdW": -0.63, "RPBE": -0.6, "range": "0.03 eV, 5% of their mean size (0.00 eV without RPBE)", "signs": "agree"}, "rates": {"about": "By transition-state theory, at kT/h over the highest in free energy of the top and the two sides, with no tunnelling, diffusion or count of equivalent paths. Where two fragments meet, a constant is per site, and is to be multiplied by both coverages. The adsorbate's atoms vibrate harmonically on a rigid slab, with imaginary modes and those under 50 cm⁻¹ raised to that, which understates the entropy of what is loosely bound.", "°C": [200, 300, 400], "forward": {"rev-vdW-DF2_zero_point_change_to_the_top_eV": -0.02, "rev-vdW-DF2_prefactor_over_the_top_at_300_°C_per_s": "6.7e+12", "log10_rate_constant_per_s": {"rev-vdW-DF2": [9.7, 10.2, 10.6], "r²SCAN+rVV10": [9.3, 9.9, 10.4], "optB88-vdW": [9.4, 10.0, 10.5], "RPBE": [10.9, 11.3, 11.5], "range": [1.6, 1.4, 1.1], "range_without_RPBE": [0.4, 0.3, 0.2]}}, "backward": {"rev-vdW-DF2_zero_point_change_to_the_top_eV": -0.01, "rev-vdW-DF2_prefactor_over_the_top_at_300_°C_per_s": "5.5e+12", "log10_rate_constant_per_s": {"rev-vdW-DF2": [2.8, 4.5, 5.7], "r²SCAN+rVV10": [2.4, 4.2, 5.5], "optB88-vdW": [2.5, 4.3, 5.6], "RPBE": [4.3, 5.8, 6.8], "range": [1.9, 1.6, 1.3], "range_without_RPBE": [0.4, 0.3, 0.2]}}}, "in_rev-vdW-DF2": {"apart": {"SiClF2*": "Si to 1 Mo; Cl to 1 Mo", "Cl*": "Cl to 2 Mo", "SiF2*": "Si to 2 Mo"}, "along_the_path": {"before": {"eV_against_the_top_on_the_structures_mesh": -0.26, "parting_Si2–Cl4_Å": 2.08, "bonded": "F to 1 Mo; Si to 2 Mo"}, "top": {"eV_against_the_top_on_the_structures_mesh": 0.0, "parting_Si2–Cl4_Å": 2.59, "bonded": "Si to 1 Mo; Cl to 1 Si"}, "after": {"eV_against_the_top_on_the_structures_mesh": -0.33, "parting_Si2–Cl4_Å": 3.98, "bonded": "Si to 2 Mo; Cl to 1 Si"}}, "at_the_top": {"bonds_to_the_slab_Å": {"Si2–Mo(s)": [2.42], "Cl4–Si(s)": [2.25]}, "own_bonds_Å": {"F1–Si2": 1.61, "Si2–F3": 1.6, "Si2–Cl4": 2.59}, "bader_charge_e": -0.6, "bader_charges_e": {"F1": -0.86, "Si2": 1.79, "F3": -0.85, "Cl4": -0.68}, "work_function_eV": {"clean": 4.92, "with_it": 5.27}, "d_band_centre_of_the_bonded_atoms_when_clean_eV": -0.32, "largest_move_of_a_slab_atom_Å": 0.13, "wavenumbers_cm-1": "46i 41 58 81 140 175 187 214 278 367 821 861", "structure_Å": "F1 0.00 0.00 2.23; Si2 -1.39 0.27 1.48; F3 -2.23 1.11 2.56; Cl4 -2.29 -2.02 2.28; Mo(s) -1.87 0.12 -0.88; Si(s) -2.36 -2.27 0.05"}}, "run_times": ["a search for a fragment's poses with the learned potential PET-MAD (58 atoms): 402 s on 16 vCPUs (AMD EPYC).", "a search for a step's saddles with the learned potential PET-MAD (58 atoms): 565 s on 16 vCPUs (Intel Xeon).", "rev-vdW-DF2 search for a saddle and its ends in our DFT code, with the learned potential PET-MAD choosing the steps (58 atoms): 634 s on 16 vCPUs (Intel Xeon).", "rev-vdW-DF2 relaxation of a slab in our DFT code (54 atoms): 20 s on 16 vCPUs (AMD EPYC).", "rev-vdW-DF2 single point on a slab in our DFT code, with a search for lower electronic states, 3 runs (54 to 58 atoms): 14 to 420 s each on 16 vCPUs (AMD EPYC, Intel Xeon).", "r²SCAN+rVV10 single point on a slab in our DFT code, with a search for lower electronic states, 2 runs (54 to 58 atoms): 92 to 105 s each on 16 vCPUs (AMD EPYC, Intel Xeon).", "optB88-vdW single point on a slab in our DFT code, with a search for lower electronic states, 2 runs (54 to 58 atoms): 19 to 47 s each on 16 vCPUs (AMD EPYC, Intel Xeon).", "RPBE single point on a slab in our DFT code, with a search for lower electronic states, 2 runs (54 to 58 atoms): 16 to 24 s each on 16 vCPUs (AMD EPYC).", "searches for saddles and their ends with a learned potential, and not DFT (58 atoms): 18 s on one shared H100.", "rev-vdW-DF2 force constants of an adsorbate by finite differences in our DFT code (58 atoms): 253 s on 16 vCPUs (Intel Xeon)."]}